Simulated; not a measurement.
{"formula": "Ti2MnPtSb2", "space_group": "R3m", "property": "orbital make-up of the electronic states", "method": {"name": "r²SCAN, with Löwdin's projections of the states", "program": "our DFT code", "known_error": "In our tests on 61 crystals, our DFT code and VASP agreed within 0.05 eV on a centre and 1 point on a share nine times in ten, but another choice of orbitals often changes a share by 10 to 60% of itself, and typically moves a centre by 0.1 eV, or by 0.3 for an early metal's d and 0.7 for a metal's p."}, "notes": ["Our DFT code projects the states on free atoms' orbitals, made orthogonal by Löwdin's method, and our own script averages over energy, so counts and shares are approximate.", "A shell's centre is the mean energy of the middle 80% of its filled states, over all its element's atoms, and its marks are the means around their 10% and 90% points. Its count includes its share of the bonds, so a formally empty shell has one too.", "Energies are from the Fermi level, and states are counted down to −12 eV, or −17 for Ti 3d, Sb 5s and Sb 5p. A shell may have gaps between its marks, so its centre is a mean and needn't be a level. Weight in a distant band can pull a mark far out, and the centre too.", "Densities of states are of both spins, and are converged to about 5%, except beside narrow peaks and in dips. Those at the Fermi level are averaged over about 0.1 eV, so beside a steep edge they take in its tail.", "The rest of the states lies in shells that aren't named, such as most elements' outer s, or in no orbital, as between the atoms. Most metals' empty p shells aren't projected on, so their neighbours' counts and shares take in part of that weight.", "These states are calculated without spin–orbit coupling, which would split Pt 5d and Sb 5p.", "The remaining notes are on the crystal's structure and ground state.", "r²SCAN can give a metal moments that are too large, or that the real one lacks, and can choose the wrong order."], "caution": "The crystal's structure or ground state is in some doubt; see the notes after the results.", "structure": {"cell": {"a": 4.331, "c": 21.316}, "sites": [["Ti", "3a", 0, 0, 0], ["Ti", "3a", 0, 0, 0.4942], ["Mn", "3a", 0, 0, 0.1206], ["Pt", "3a", 0, 0, 0.624], ["Sb", "3a", 0, 0, 0.2416], ["Sb", "3a", 0, 0, 0.751]], "relaxed_in": "r²SCAN", "starting_structure": "a calculated one, made by putting other elements into a structure from the Materials Project or the Crystallography Open Database and relaxing it with the learned potential PET-OMat"}, "values": {"filled_shells": {"Ti 3d": {"electrons_per_atom": 2.9, "centre_eV": -1.75, "lower_mark_eV": -5.0, "upper_mark_eV": -0.5}, "Mn 3d": {"electrons_per_atom": 6.0, "centre_eV": -1.96, "lower_mark_eV": -3.7, "upper_mark_eV": -0.6}, "Pt 5d": {"electrons_per_atom": 9.0, "centre_eV": -4.49, "lower_mark_eV": -5.7, "upper_mark_eV": -2.7}, "Sb 5s": {"electrons_per_atom": 1.6, "centre_eV": -10.42, "lower_mark_eV": -11.3, "upper_mark_eV": -6.5}, "Sb 5p": {"electrons_per_atom": 3.8, "centre_eV": -3.83, "lower_mark_eV": -6.1, "upper_mark_eV": -1.4}}, "states_at_the_fermi_level_per_eV_per_atom": 0.31, "mean_states_per_eV_per_atom_in_ranges_from_the_fermi_level": {"−1.5 to 0 eV": 0.77, "−0.3 to 0 eV": 0.4, "0 to 0.3 eV": 0.28, "0 to 1.5 eV": 0.69}, "shares_at_the_fermi_level_percent": {"Ti 3d": 47, "Mn 3d": 36, "Sb 5p": 4, "Pt 5d": 4, "the rest": 9}, "states_at_the_fermi_level_per_eV_per_atom_of_its_element": {"Ti 3d": 0.44, "Mn 3d": 0.67, "Pt 5d": 0.066, "Sb 5s": 0.004, "Sb 5p": 0.042}}, "ground_state": {"method": "r²SCAN", "program": "our DFT code", "energy_above_hull_meV_per_atom": 11, "magnetic_order": "ferrimagnetic", "kind_of_order_is_decided_in_this_method": false}, "notes_on_the_results": {"notes": ["Within 1.5 eV of the Fermi level the density of states, per eV and atom and averaged over about 0.1 eV, is highest (1.59) at +1.35 eV. Within 1.5 eV of the Fermi level it is lowest (0.16) at +0.60 eV.", "The remaining notes are on the crystal's structure and ground state.", "The magnetic order is undecided, since the lowest states are too close to rank with confidence."]}, "run_times": {"this_property": ["Our DFT code, r²SCAN single point with density of states (6 atoms, 10×10×10 k-mesh, 18×18×18 k-mesh for the density of states, spin-polarised): 91 s on 16 vCPUs (AMD EPYC)."]}}